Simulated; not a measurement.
{"material": "amorphous Ge₄₄Te₄₅Se₁₁", "nominal_atomic_percent": {"Ge": 44.0, "Se": 11.0, "Te": 45.0}, "how_its_cells_were_made": "A learned potential (a NEP) cooled 6 melts of about 100 atoms (starting temperature 1200 K) at 0.7 to 2.1 K/ps, under 0.3 GPa, and another, PET-MAD, annealed them. VASP, in r²SCAN+rVV10 without spin, then relaxed each glass's atoms and volume at 0 K. The melts were cooled under a load, which was chosen to bring six trial glasses near their measured densities. So fast a quench leaves more disorder than a real glass has, and the composition may really crystallise or unmix.", "cell": "Number 5 of 6. One cell's values scatter about the glass's.", "atoms_in_the_cell": {"Ge": 44, "Se": 11, "Te": 45}, "structure": {"method": "A learned potential's quench, last relaxed in r²SCAN+rVV10 by our DFT code.", "cubic_cell_side_angstrom": 14.589, "positions_angstrom": {"Ge": [[8.5, 3.86, 2.96], [4.5, 1.47, 10.91], [5.74, 12.5, 10.23], [13.83, 8.75, 1.07], [5.02, 0.3, 7.49], [11.14, 4.71, 5.76], [4.99, 9.68, 12.16], [12.23, 11.36, 7.48], [6.29, 10.45, 0.81], [7.05, 10.08, 5.17], [14.05, 5.38, 7.36], [2.26, 9.56, 3.18], [0.41, 0.31, 0.93], [3.17, 1.56, 3.98], [9.06, 10.72, 12.65], [0.25, 0.26, 5.36], [1.51, 11.72, 7.85], [12.43, 7.34, 11.99], [8.96, 4.02, 7.08], [3.47, 3.28, 13.54], [11.68, 3.81, 13.29], [9.19, 1.72, 0.48], [6.39, 2.56, 2.79], [10.69, 7.04, 0.05], [9.61, 10.66, 2.59], [10.54, 0.39, 2.23], [3.21, 8.67, 13.58], [13.58, 11.66, 10.9], [2.76, 13.09, 12.9], [6.93, 1.46, 8.9], [4.15, 10.4, 7.57], [0.36, 2.59, 12.41], [13.48, 11.84, 4.16], [6.82, 3.81, 9.79], [7.66, 13.67, 3.03], [0.23, 8.65, 8.92], [1.3, 11.18, 1.39], [10.5, 6.83, 2.67], [5.28, 6.26, 11.43], [7.93, 10.31, 8.91], [11.94, 14.54, 13.65], [13.88, 7.14, 4.4], [4.39, 13.99, 4.95], [6.49, 7.0, 7.48]], "Se": [[9.11, 4.15, 0.71], [5.25, 11.99, 12.72], [8.56, 5.99, 3.98], [0.78, 1.82, 3.63], [3.97, 0.69, 13.18], [13.76, 12.91, 8.73], [12.23, 5.25, 3.42], [13.16, 3.61, 11.29], [2.34, 3.2, 11.16], [8.69, 5.22, 9.18], [0.97, 7.53, 2.41]], "Te": [[7.7, 8.9, 2.5], [7.02, 8.59, 13.37], [6.44, 11.95, 7.27], [7.22, 0.01, 11.07], [11.31, 9.43, 13.57], [13.24, 6.3, 14.54], [2.79, 6.34, 12.55], [6.44, 3.93, 12.36], [4.19, 8.64, 1.46], [10.94, 12.67, 11.28], [10.06, 1.71, 12.55], [2.98, 13.13, 0.99], [14.5, 14.58, 12.56], [1.22, 5.65, 5.49], [8.77, 8.62, 6.95], [13.53, 12.4, 1.43], [10.06, 5.91, 12.28], [0.5, 9.53, 6.5], [9.9, 12.4, 8.7], [1.06, 1.28, 7.69], [11.62, 9.13, 3.46], [1.05, 3.27, 0.24], [10.05, 2.19, 4.19], [4.78, 8.43, 5.79], [0.91, 9.95, 13.65], [0.62, 6.16, 9.58], [6.7, 0.97, 4.9], [12.89, 3.07, 6.88], [9.13, 12.18, 0.45], [12.59, 1.73, 1.06], [9.35, 12.17, 4.7], [3.45, 13.88, 9.52], [6.61, 1.11, 0.62], [9.32, 1.51, 7.86], [1.79, 10.25, 10.21], [1.48, 12.64, 4.77], [3.37, 2.48, 6.69], [4.07, 3.7, 2.73], [12.38, 14.08, 5.28], [4.65, 5.12, 9.05], [6.64, 4.63, 5.98], [5.13, 8.84, 9.61], [5.49, 12.07, 3.37], [11.93, 6.9, 7.05], [12.38, 9.5, 9.65]]}}, "density": {"method": "The volume that VASP's r²SCAN+rVV10 gave after the learned potential's quench.", "known_error": "It was about 4% under the measured density in 32 chalcogenide glasses and films.", "g_per_cm3": 5.24}, "thermal_conductivity": {"method": "Calculated by the harmonic theory of Allen and Feldman, in r²SCAN+rVV10 without spin, by our plane-wave PAW DFT code. That relaxed the cell's atoms again at its volume, to 0.003 eV/Å, and found its force constants by perturbation theory, at 300 eV and Γ. They were interpolated to 4×4×4 wavevectors. The long-ranged forces of the Born charges are left out in this cell, where the filled and empty levels at that k-point, which may be a defect's, lie within 0.5 eV, and the levels there are smeared by 0.05 eV. A mode's diffusivity sums its couplings to the others by the heat flux, and we gave that sum's delta function a Gaussian's standard deviation of 0.33 meV, which is four spacings of the lower half of the modes. The modes have Bose–Einstein statistics, and the structure is frozen at every temperature. Anharmonicity, the long free paths of sound waves, any electrons' heat and a film's interfaces are left out.", "known_error": "It usually reads low, and it failed its check on changes. For about 35 chalcogenide glasses and films at room temperature, it gave a median of about 0.75 of the measured value, and 0.6 to 1.15 for eight in ten. Most bulk selenides read about 0.7, as did Ge₂Sb₂Te₅, the best-measured film, while one laboratory's films and two Te-rich glasses mostly read high. It followed the changes among bulk Ge–Ga–Se glasses, but among like tellurides it did worse than assuming none. Other temperatures are unchecked, and many such glasses soften or crystallise below 600 K.", "at_300_k_w_per_m_k": 0.149, "along_x_y_and_z_at_300_k_w_per_m_k": [0.155, 0.149, 0.144], "by_temperature_w_per_m_k": {"100 K": 0.138, "150 K": 0.145, "200 K": 0.147, "250 K": 0.149, "300 K": 0.149, "400 K": 0.15, "500 K": 0.151, "600 K": 0.151}}, "notes_on_the_results": {"remarks": ["2 of the 6 melts showed Bragg peaks at first, and ended amorphous only when cooled again, faster."]}, "run_times": ["r²SCAN+rVV10 relaxation, perturbation theory and Allen–Feldman sums in our DFT code (100 atoms): 950 s on 16 vCPUs (AMD EPYC)."]}